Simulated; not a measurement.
{"formula": "CsHgSbCl6", "space_group": "P312", "property": "relaxed structure and formation energy", "method": {"name": "r²SCAN+rVV10", "program": "dft"}, "notes": ["A learned potential took the relaxation's first steps, and DFT finished it. No distortion of lower symmetry was looked for, except any that an order of spins or orbitals brings, so the crystal may be unstable against one.", "The values with spin–orbit coupling rest on a further run, with no atom moved. All the others leave it out.", "The hull is built from a list of measured and predicted phases of these elements, in the same method. Most of those were relaxed by a learned potential and then loosely by DFT, which in a few left the potential's cell as it was.", "Our list of phases has no other structure of this formula, so none was compared.", "The gap of a halide in r²SCAN+rVV10 is typically 25 to 35% too narrow, by our tests."], "structure": {"cell": {"a": 6.931, "c": 7.56}, "sites": [["Cs", "1a", 0, 0, 0], ["Hg", "1d", "1/3", "2/3", 0.5], ["Sb", "1f", "2/3", "1/3", 0.5], ["Cl", "6l", 0.3765, 0.0013, 0.2951]], "relaxed_in": "r²SCAN+rVV10", "before_relaxation": {"source": "a calculated one from the Alexandria database", "space_group": "P312", "cell": {"a": 7.097, "c": 7.704}, "sites": [["Cs", "1a", 0, 0, 0], ["Hg", "1d", "1/3", "2/3", 0.5], ["Sb", "1f", "2/3", "1/3", 0.5], ["Cl", "6l", 0.3807, 0.0037, 0.2991]]}}, "values": {"formation_energy_eV_per_atom": -1.261, "energy_above_hull_meV_per_atom": 76, "cohesive_energy_eV_per_atom": 2.61, "band_gap_eV": 2.76, "gap_is_direct": false, "least_direct_gap_eV": 2.96, "density_g_per_cm3": 3.53, "volume_Å3_per_atom": 34.95, "magnetic_order": "none", "formation_energy_with_spin_orbit_eV_per_atom": -1.251, "band_gap_with_spin_orbit_eV": 2.76, "least_direct_gap_with_spin_orbit_eV": 2.96, "dimensions_of_bonding": 3, "is_polar": false, "nearest_neighbours_Å": {"Sb–Cl": 2.67, "Hg–Cl": 2.68, "Cs–Cl": 3.43}, "neighbours": {"Cs": "6 Cl at 3.43 Å [CsCl₆ octahedron, angles 82 to 98°]", "Hg": "6 Cl at 2.68 Å [HgCl₆ octahedron, angles 83 to 98°]", "Sb": "6 Cl at 2.67 Å [SbCl₆ octahedron, angles 83 to 98°]", "Cl": "1 Sb at 2.67 Å, 1 Hg at 2.68 Å (Sb–Cl–Hg 97°) and 1 Cs at 3.43 Å"}, "lowest_mixture_of_other_formulas": [{"formula": "CsHg5Cl11", "space_group": "C2/m", "share_of_atoms": 0.378, "formation_energy_eV_per_atom": -1.046, "structure_is_from": "the Materials Project"}, {"formula": "Cs3Sb2Cl9", "space_group": "Pnma", "share_of_atoms": 0.342, "formation_energy_eV_per_atom": -1.717, "structure_is_from": "the Materials Project"}, {"formula": "CsSb4Cl13", "space_group": "I-4", "share_of_atoms": 0.28, "formation_energy_eV_per_atom": -1.262, "structure_is_by_analogy": true}], "energy_above_that_mixture_meV_per_atom": 76}, "notes_on_the_results": {"notes": ["Through its 6 Cl, Hg shares edges with 3 Sb. Through its 6 Cl, Sb shares edges with 3 Hg. That count leaves out Cs.", "The formation energy is relative to bcc Cs, solid Hg, rhombohedral Sb and Cl₂ molecules.", "No moments survive from a start with parallel spins.", "The band gap is indirect, from a point near k = (0.33, 0.33, 0.33) to Γ. The least direct gap lies at Γ. Here k is in the reciprocal axes of the conventional cell."], "on_the_method": {"known_error": "On compounds with a large volume per atom in our tests, it missed measured formation enthalpies by 0.06 eV per atom and volumes by 1.7% on average. Its competing phases and elements may have used any of our builds. Put on one zero, their energies agreed within 0.13 meV per atom in nine of ten, but about one magnetic run in fifty ended in another state."}}, "run_times": {"relaxation_and_ground_state": ["The learned potential PET-MAD, first guess at the structure, which DFT may not use (9 atoms): 18 s on 4 vCPUs (Intel Xeon).", "r²SCAN+rVV10 single point, 3 runs (9 atoms): from 11 s (3×3×3 k-mesh) to 25 s (150 k-points) on 4 vCPUs (Intel Xeon), summing to 55 s.", "r²SCAN+rVV10 relaxation (9 atoms, 48 k-points, 7 steps): 23 s on 4 vCPUs (Intel Xeon).", "r²SCAN+rVV10 single point with band energies, 2 runs (9 atoms, 48 k-points): 23 s (bands at 22 k-points) and 27 s (bands at 34 k-points) on 4 vCPUs (Intel Xeon).", "r²SCAN+rVV10+SOC single point with band energies (9 atoms, 3×3×3 k-mesh, bands at 11 k-points): 8 s on 16 vCPUs (Intel Xeon).", "Together these used 12 vCPU-minutes."]}}